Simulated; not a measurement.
{"series": "Ions by the loss of Cp from CoCpL (L neutral), in the gas", "what_changes": "the ligand L", "about": "These values are gathered from the members' own records, and the series may have further members that aren't given here. A pair of members is compared in the methods that have both. The methods disagree on it if two put it in opposite orders, each by more than any stated margin, and it's otherwise too close to tell if one is within that margin. Signs are counted likewise. A percentage is null where the mean size is within the margin. Agreement between methods doesn't show that they're right.", "quantities": [{"quantity": "the threshold at 0 K of dissociative attachment, with the electron on what is lost, in eV"}, {"quantity": "the threshold at 0 K of dissociative ionisation, in eV", "methods_and_checks": ["A threshold is the least energy that an electron has to bring for the parts at rest, with no barrier or resonance calculated, and a negative one means that the step gives out energy. Single points in PySCF, in a triple-zeta basis with diffuse functions (quadruple zeta for CCSD(T)), on ωB97X-D3(BJ) structures, with a shared spin–orbit shift and, unless the value is vertical, zero-point energy. A member may never have been made. Each ion has the lowest form that any start reached. Other isomers weren't searched for, and may lie lower. The check that follows covers only the members that are marked as within it. On 16 measured thresholds of dissociative ionisation (of halomethanes, three hydrides and three carbonyls), ωB97M-V is off by a mean of 0.25 eV (2.1%), which passes the limit of 3% that was set beforehand, as do its trends."], "members": [{"member": "e⁻ + CoCp(chd) → Co(chd)⁺ + Cp + 2 e⁻ (L = chd, 1,3-cyclohexadiene)", "ωB97M-V": 9.72, "PBE0-D3(BJ)": 9.81, "r²SCAN-D4": 10.54, "B2GP-PLYP-D3(BJ)": 11.08}, {"member": "e⁻ + CoCp(C4H6) → Co(C4H6)⁺ + Cp + 2 e⁻ (L = C4H6, butadiene)", "ωB97M-V": 9.98, "PBE0-D3(BJ)": 10.06, "r²SCAN-D4": 10.8, "B2GP-PLYP-D3(BJ)": 11.22}, {"member": "e⁻ + CoCp(C2H4) → Co(C2H4)⁺ + Cp + 2 e⁻ (L = C2H4, ethylene)", "note": "ωB97M-V is 0.56 eV from CCSD(T) for this value, so the main value is unsure. In the reference determinant of CCSD(T), CoCp(C2H4) is a mixture of spins (⟨S²⟩ is 2.24, against 2.00 for a pure triplet), which makes CCSD(T) and B2GP-PLYP-D3(BJ) less sure. Its own record has more doubts.", "ωB97M-V": 9.96, "PBE0-D3(BJ)": 10.03, "r²SCAN-D4": 10.38, "B2GP-PLYP-D3(BJ)": 9.61, "CCSD(T)": 10.52}, {"member": "e⁻ + CoCp(vtms) → Co(vtms)⁺ (rearranged) + Cp + 2 e⁻ (L = vtms, vinyltrimethylsilane)", "note": "Co(vtms)⁺ has 1 new Co–C contact at a bonding distance (2.30 Å). So this value isn't comparable with an intact ion's. In the reference determinant of B2GP-PLYP-D3(BJ), CoCp(vtms) is a mixture of spins (⟨S²⟩ is 2.50, against 2.00 for a pure triplet), which makes B2GP-PLYP-D3(BJ) less sure. ", "ωB97M-V": 9.46, "PBE0-D3(BJ)": 9.47, "r²SCAN-D4": 9.69, "B2GP-PLYP-D3(BJ)": 9.1}, {"member": "e⁻ + CoCp(C2Me2) → Co(C2Me2)⁺ + Cp + 2 e⁻ (L = C2Me2, 2-butyne)", "note": "The methods disagree on the spin of CoCp(C2Me2): the singlet is lower in r²SCAN-D4 and B2GP-PLYP-D3(BJ), by up to 0.30 eV. The relaxed CoCp(C2Me2) is taken as the triplet in every method. In the reference determinant of B2GP-PLYP-D3(BJ), CoCp(C2Me2) is a mixture of spins (⟨S²⟩ is 2.43, against 2.00 for a pure triplet), which makes B2GP-PLYP-D3(BJ) less sure.", "ωB97M-V": 9.71, "PBE0-D3(BJ)": 9.78, "r²SCAN-D4": 10.09, "B2GP-PLYP-D3(BJ)": 9.41}, {"member": "e⁻ + CoCp(CO) → Co(CO)⁺ + Cp + 2 e⁻ (L = CO, carbonyl)", "note": "ωB97M-V is 0.70 eV from CCSD(T) for this value, so the main value is unsure. CCSD(T) is unsure, since its triples move it by 0.79 eV for this value.", "ωB97M-V": 10.43, "PBE0-D3(BJ)": 10.63, "r²SCAN-D4": 11.14, "B2GP-PLYP-D3(BJ)": 10.73, "CCSD(T)": 11.13}, {"member": "e⁻ + CoCp(N2) → Co(N2)⁺ + Cp + 2 e⁻ (L = N2, dinitrogen)", "note": "ωB97M-V is 0.64 eV from CCSD(T) for this value, so the main value is unsure. CCSD(T) is unsure, since its triples move it by 0.81 eV for this value.", "ωB97M-V": 10.17, "PBE0-D3(BJ)": 10.42, "r²SCAN-D4": 10.99, "B2GP-PLYP-D3(BJ)": 10.51, "CCSD(T)": 10.81}, {"member": "e⁻ + CoCp(CNMe) → Co(CNMe)⁺ + Cp + 2 e⁻ (L = CNMe, methyl isocyanide)", "ωB97M-V": 9.29, "PBE0-D3(BJ)": 9.43, "r²SCAN-D4": 9.88, "B2GP-PLYP-D3(BJ)": 9.61}, {"member": "e⁻ + CoCp(PH3) → Co(PH3)⁺ + Cp + 2 e⁻ (L = PH3, phosphine)", "note": "ωB97M-V is 0.67 eV from CCSD(T) for this value, so the main value is unsure. CCSD(T) is unsure, since its triples move it by 0.70 eV for this value.", "ωB97M-V": 9.59, "PBE0-D3(BJ)": 9.65, "r²SCAN-D4": 10.06, "B2GP-PLYP-D3(BJ)": 9.83, "CCSD(T)": 10.25}, {"member": "e⁻ + CoCp(PMe3) → Co(PMe3)⁺ + Cp + 2 e⁻ (L = PMe3, trimethylphosphine)", "ωB97M-V": 9.08, "PBE0-D3(BJ)": 9.05, "r²SCAN-D4": 9.4, "B2GP-PLYP-D3(BJ)": 9.29}, {"member": "e⁻ + CoCp(NH3) → Co(NH3)⁺ + Cp + 2 e⁻ (L = NH3, ammine)", "note": "ωB97M-V is 0.63 eV from CCSD(T) for this value, so the main value is unsure. CCSD(T) is unsure, since its triples move it by 0.66 eV for this value. Its own record has more doubts.", "ωB97M-V": 9.31, "PBE0-D3(BJ)": 9.35, "r²SCAN-D4": 9.71, "B2GP-PLYP-D3(BJ)": 10.19, "CCSD(T)": 9.94}, {"member": "e⁻ + CoCp(NMe3) → Co(NMe3)⁺ + Cp + 2 e⁻ (L = NMe3, trimethylamine)", "note": "In r²SCAN-D4, Co(NMe3)⁺ slid away from the electronic state that it started in.", "ωB97M-V": 9.13, "PBE0-D3(BJ)": 9.13, "r²SCAN-D4": 9.41, "B2GP-PLYP-D3(BJ)": 9.26}, {"member": "e⁻ + CoCp(py) → Co(py)⁺ + Cp + 2 e⁻ (L = py, pyridine)", "ωB97M-V": 8.98, "PBE0-D3(BJ)": 9.05, "r²SCAN-D4": 9.5, "B2GP-PLYP-D3(BJ)": 9.16}, {"member": "e⁻ + CoCp(NCMe) → Co(NCMe)⁺ + Cp + 2 e⁻ (L = NCMe, acetonitrile)", "note": "CoCp(NCMe) has 1 further Co–C contact at a bonding distance (1.94 Å). The methods disagree on the spin of CoCp(NCMe): the singlet is lower in B2GP-PLYP-D3(BJ), by up to 0.28 eV. The relaxed CoCp(NCMe) is taken as the triplet in every method. Its own record has more doubts.", "ωB97M-V": 9.16, "PBE0-D3(BJ)": 9.31, "r²SCAN-D4": 9.87, "B2GP-PLYP-D3(BJ)": 8.73}, {"member": "e⁻ + CoCp(OH2) → Co(OH2)⁺ + Cp + 2 e⁻ (L = OH2, aqua)", "note": "ωB97M-V is 0.62 eV from CCSD(T) for this value, so the main value is unsure. CCSD(T) is unsure, since its triples move it by 0.66 eV for this value. Its own record has more doubts.", "ωB97M-V": 9.42, "PBE0-D3(BJ)": 9.52, "r²SCAN-D4": 9.88, "B2GP-PLYP-D3(BJ)": 9.55, "CCSD(T)": 10.04}, {"member": "e⁻ + CoCp(thf) → Co(thf)⁺ + Cp + 2 e⁻ (L = thf, tetrahydrofuran)", "ωB97M-V": 9.04, "PBE0-D3(BJ)": 9.1, "r²SCAN-D4": 9.4, "B2GP-PLYP-D3(BJ)": 9.16}, {"member": "e⁻ + CoCp(SMe2) → Co(SMe2)⁺ + Cp + 2 e⁻ (L = SMe2, dimethyl sulfide)", "ωB97M-V": 9.28, "PBE0-D3(BJ)": 9.29, "r²SCAN-D4": 9.66, "B2GP-PLYP-D3(BJ)": 9.46}], "agreement": {"margin": 0.05, "all methods": {"on_each_member's_sign": {"agree": 17, "disagree": 0}, "on_each_pair's_order": {"agree": 92, "disagree": 32, "too_close_to_tell": 12}}, "PBE0-D3(BJ) against ωB97M-V": {"on_each_member's_sign": {"agree": 17, "disagree": 0}, "on_each_pair's_order": {"agree": 121, "disagree": 0, "too_close_to_tell": 15}, "mean_difference": 0.0806, "mean_absolute_difference_as_percent_of_the_mean_size": 0.9, "mean_absolute_difference_in_changes_between_members_as_percent_of_their_mean_size": 16.5}, "r²SCAN-D4 against ωB97M-V": {"on_each_member's_sign": {"agree": 17, "disagree": 0}, "on_each_pair's_order": {"agree": 112, "disagree": 8, "too_close_to_tell": 16}, "mean_difference": 0.511, "mean_absolute_difference_as_percent_of_the_mean_size": 5.4, "mean_absolute_difference_in_changes_between_members_as_percent_of_their_mean_size": 46.5}, "B2GP-PLYP-D3(BJ) against ωB97M-V": {"on_each_member's_sign": {"agree": 17, "disagree": 0}, "on_each_pair's_order": {"agree": 100, "disagree": 24, "too_close_to_tell": 12}, "mean_difference": 0.246, "mean_absolute_difference_as_percent_of_the_mean_size": 4.4, "mean_absolute_difference_in_changes_between_members_as_percent_of_their_mean_size": 113.0}, "CCSD(T) against ωB97M-V": {"on_each_member's_sign": {"agree": 6, "disagree": 0}, "on_each_pair's_order": {"agree": 15, "disagree": 0}, "mean_difference": 0.635, "mean_absolute_difference_as_percent_of_the_mean_size": 6.5, "mean_absolute_difference_in_changes_between_members_as_percent_of_their_mean_size": 10.1}}}, {"quantity": "the threshold at 0 K of dissociative attachment, with the electron on what remains, in eV"}]}